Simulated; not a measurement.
{"material": "amorphous Al₈₂Sr₁₃Zr₅ oxide", "nominal_atomic_percent": {"Al": 33.33, "O": 59.35, "Sr": 5.28, "Zr": 2.03}, "how_its_cells_were_made": "The learned potential PET-MAD-S 1.6 cooled 6 melts of about 102 atoms (starting temperature 3300 to 3500 K) at 72 to 78 K/ps, with its pressure corrected to DFT's, to 45% of their starting temperature, and then to 300 K in a few ps. VASP, in r²SCAN+rVV10 without spin, then relaxed each glass's atoms and volume at 0 K. Springs kept the hot anions from pairing. So fast a quench leaves more disorder than a real glass has, and the composition may really crystallise or unmix.", "cell": "Number 5 of 6. One cell's values scatter about the glass's.", "atoms_in_the_cell": {"Al": 34, "O": 61, "Sr": 6, "Zr": 2}, "structure": {"method": "A learned potential's quench, last relaxed in r²SCAN+rVV10 by our DFT code.", "cubic_cell_side_angstrom": 10.638, "positions_angstrom": {"Al": [[3.26, 7.13, 0.9], [3.92, 10.34, 0.8], [6.99, 3.13, 1.96], [6.76, 1.67, 6.33], [0.32, 7.25, 1.89], [1.86, 3.53, 10.17], [5.14, 9.72, 5.63], [1.0, 6.58, 9.55], [9.19, 9.41, 2.12], [5.63, 10.63, 8.66], [0.09, 0.99, 7.6], [6.88, 0.43, 3.59], [5.0, 6.56, 3.42], [7.56, 7.87, 4.66], [10.24, 4.4, 8.51], [6.21, 7.64, 7.59], [7.31, 0.7, 0.32], [4.24, 2.79, 1.51], [3.79, 7.18, 5.85], [3.49, 8.09, 8.64], [1.83, 4.82, 6.61], [0.82, 10.11, 0.13], [8.22, 2.44, 8.89], [2.82, 0.57, 8.85], [1.51, 2.32, 5.04], [8.25, 5.91, 9.62], [10.5, 1.77, 10.22], [3.52, 1.12, 3.66], [5.3, 3.85, 4.47], [3.94, 2.41, 6.87], [2.16, 10.17, 5.84], [9.95, 3.87, 1.66], [0.27, 1.33, 2.7], [2.8, 8.65, 3.29]], "O": [[2.51, 10.29, 10.43], [6.98, 6.34, 8.48], [0.28, 3.44, 0.31], [1.59, 4.01, 5.06], [9.99, 10.58, 3.22], [7.71, 2.78, 7.23], [0.47, 0.92, 1.05], [5.19, 0.15, 4.15], [7.04, 1.35, 2.09], [2.26, 6.43, 6.08], [1.77, 7.85, 8.71], [6.14, 8.17, 5.82], [4.14, 7.15, 10.05], [4.13, 6.1, 2.01], [6.58, 7.21, 3.08], [4.28, 1.57, 8.37], [8.73, 1.88, 10.61], [10.14, 2.5, 8.48], [3.82, 1.08, 1.84], [0.12, 1.61, 5.8], [9.9, 6.48, 9.23], [1.75, 0.29, 7.44], [1.8, 1.88, 3.37], [1.57, 6.66, 0.62], [4.03, 9.75, 8.64], [7.73, 9.52, 3.72], [6.99, 1.09, 9.18], [10.38, 5.51, 2.23], [7.87, 6.56, 0.55], [3.1, 3.81, 0.66], [1.8, 1.96, 9.48], [8.12, 9.81, 0.78], [0.01, 4.87, 6.89], [8.37, 6.17, 4.59], [2.59, 10.2, 3.99], [6.78, 4.0, 3.51], [4.51, 7.05, 7.51], [8.74, 8.47, 5.9], [1.34, 4.87, 9.1], [5.73, 3.29, 0.77], [5.4, 2.8, 5.89], [3.55, 9.1, 6.18], [4.06, 7.82, 4.17], [4.73, 5.49, 4.8], [5.52, 10.52, 0.1], [10.58, 0.1, 9.37], [4.22, 2.99, 3.33], [5.89, 0.2, 6.79], [9.19, 0.21, 7.19], [1.53, 7.46, 3.15], [8.59, 4.25, 9.24], [0.06, 8.82, 0.99], [3.04, 1.49, 5.56], [6.56, 8.99, 8.65], [10.04, 2.82, 3.03], [7.73, 1.27, 4.9], [3.59, 8.77, 1.65], [3.19, 3.92, 7.34], [0.58, 9.43, 5.56], [8.28, 4.19, 1.49], [9.37, 7.74, 2.71]], "Sr": [[0.03, 7.07, 5.31], [4.91, 4.82, 9.17], [2.2, 4.79, 2.93], [9.0, 9.03, 8.67], [9.06, 3.62, 5.29], [6.23, 8.21, 0.49]], "Zr": [[9.4, 10.28, 5.29], [8.19, 5.98, 2.55]]}}, "density": {"method": "The volume that VASP's r²SCAN+rVV10 gave after the learned potential's quench.", "known_error": "It was 4% from the measured density (root mean square) in 45 oxide glasses and dense films.", "g_per_cm3": 3.59}, "thermal_conductivity": {"method": "Calculated by the harmonic theory of Allen and Feldman, in r²SCAN+rVV10 without spin, by our plane-wave PAW DFT code. That relaxed the cell's atoms again at its volume, to 0.003 eV/Å, and found its force constants by perturbation theory, at 500 eV and Γ. They were interpolated to 4×4×4 wavevectors, with the long-ranged forces of the Born charges. A mode's diffusivity sums its couplings to the others by the heat flux, and we gave that sum's delta function a Gaussian's standard deviation of 1.4 meV, which is four spacings of the lower half of the modes. The modes have Bose–Einstein statistics, and the structure is frozen at every temperature. Anharmonicity, the long free paths of sound waves, any electrons' heat and a film's interfaces are left out.", "known_error": "It usually reads low, and it failed its check on films. For about 55 bulk oxide glasses at room temperature, it gave a median 0.8 of the measured value, and 0.65 to 1.1 for eight in ten. About a quarter of those were measured as diffusivities, which we multiplied by our own heat capacities. For 19 oxide and nitride films the median was 0.8 too, but that range was 0.5 to 1.6, and it predicted the changes between one laboratory's films no better than assuming none. In–Zn and In–Ga–Zn oxides read 0.45 to 0.75, and no oxide of Hf or Zr could be checked. Other temperatures are nearly unchecked, and the cold values can be much lower still, as Si₃N₄'s was at 100 K.", "at_300_k_w_per_m_k": 1.15, "along_x_y_and_z_at_300_k_w_per_m_k": [1.18, 1.1, 1.18], "by_temperature_w_per_m_k": {"100 K": 0.469, "150 K": 0.721, "200 K": 0.911, "250 K": 1.05, "300 K": 1.15, "400 K": 1.29, "500 K": 1.36, "600 K": 1.41}}, "dielectric_response": {"method": "Perturbation theory in r²SCAN+rVV10 by our DFT code, on a shifted 2×2×2 mesh, with the ions' part from the harmonic modes at Γ. One soft mode can dominate that part in a cell.", "known_error": "These weren't themselves checked against measurements. In 356 oxide cells both constants were a median 2% above those of a method in VASP, whose static constant erred by about 25% against measured oxides. That one was 1.6 to 1.8 times too high for five of nine films with much La or Zr, and only 0.4 to 0.6 of the four highest measured constants, those of Nb₂O₅, SrTa₂O₆, LaLuO₃ and a bismuth borate.", "electronic_dielectric_constant": 2.96, "static_dielectric_constant": 11.9, "mean_born_charges_e": {"Al": 2.72, "O": -1.9, "Sr": 2.48, "Zr": 4.37}}, "run_times": ["r²SCAN+rVV10 relaxation, perturbation theory with a field and Allen–Feldman sums in our DFT code (103 atoms): 435 s on 16 vCPUs (AMD EPYC)."]}